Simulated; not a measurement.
{"formula": "SmScO3", "space_group": "Pnma", "property": "relaxed structure and formation energy", "method": {"name": "r²SCAN", "program": "our DFT code", "known_error": "On compounds of trivalent lanthanides with 4f in the core in our tests, it missed measured volumes by 1.5% and five formation enthalpies by 0.1 eV per atom on average. Its competing phases and elements may have used one too. Put on one zero, their energies agreed within 0.13 meV per atom in nine of ten, but about one magnetic run in fifty ended in another state."}, "notes": ["A learned potential took the relaxation's first steps, and DFT finished it. No distortion of lower symmetry was looked for, except any that an order of spins or orbitals brings, so the crystal may be unstable against one.", "The hull is built from a list of measured and predicted phases of these elements, in the same method. Most of those were relaxed by a learned potential and then loosely by DFT, which in a few left the potential's cell as it was.", "A label such as O1 counts that element's sites, in the structure's order.", "The formation energy is relative to rhombohedral Sm, hcp Sc (ferromagnetic in r²SCAN, unlike the real metal; the moments lower that metal by about 40 meV per Sc atom) and O₂ molecules.", "Sm is calculated as trivalent, with its 4f electrons held in the core, so their moment and levels are left out. Its PAW file is pslibrary's, regenerated with an added f projector that was set by agreement with VASP.", "Holding 4f in the core leaves false steps in formation energy from one lanthanide to the next. In our tests against measurement, and relative to La₂O₃, the sesquioxides in plain r²SCAN are bound too weakly by 0.4 eV for each Pr, 0.25 for Nd and 0.1 for Sm, and too strongly by up to 0.1 for Tb to Er and 0.2 for Tm. Gd's and Lu's, with 4f in the valence, are 0.15 and 0.2 too weak on that scale. The steps are smaller in alloys. The energy above the hull mostly cancels these steps. A frozen 4f shell overstates the lanthanides' contraction. In our r²SCAN tests against measured cells, insulators' volumes were typically 2% too large with Pr or Nd and 1 to 2% too small with Dy to Tm, against 0.5% too large with Y, La or Lu. Sm's empty 4f level may really lie below the conduction band, and narrow the gap.", "The gap in r²SCAN is usually too narrow, unless a real 4f level lies inside it."], "structure": {"cell": {"a": 5.774, "b": 7.966, "c": 5.513}, "sites": [["Sm", "4c", 0.0603, 0.25, 0.4825], ["Sc", "4a", 0, 0, 0], ["O", "4c", 0.4542, 0.25, 0.6167], ["O", "8d", 0.1971, 0.5612, 0.6952]], "relaxed_in": "r²SCAN", "before_relaxation": {"source": "a measured one from the Crystallography Open Database", "space_group": "Pnma", "cell": {"a": 5.762, "b": 7.967, "c": 5.534}, "sites": [["Sm", "4c", 0.0569, 0.25, 0.4854], ["Sc", "4a", 0, 0, 0], ["O", "4c", 0.4512, 0.25, 0.6118], ["O", "8d", 0.1944, 0.5606, 0.6986]]}}, "values": {"formation_energy_eV_per_atom": -3.825, "energy_above_hull_meV_per_atom": 0, "band_gap_eV": 4.99, "gap_is_direct": true, "least_direct_gap_eV": 4.99, "density_g_per_cm3": 6.37, "volume_Å3_per_atom": 12.68, "magnetic_order_without_4f_moments": "none", "dimensions_of_bonding": 3, "is_polar": false, "nearest_neighbours_Å": {"Sc–O": 2.09, "Sm–O": 2.29}, "neighbours": {"Sm": "8 O at 2.29 to 2.85 Å [1 more O at 3.36 Å]", "Sc": "6 O (2 at 2.09 and 4 at 2.11 Å) [ScO₆ octahedron]", "O1": "2 Sc at 2.11 Å and 2 Sm at 2.29 and 2.39 Å", "O2": "2 Sc at 2.09 and 2.11 Å (144° apart) and 3 Sm (1 at 2.33, 1 at 2.60 and 1 at 2.85 Å)"}, "shortest_distances_of_other_pairs_Å": {"Sm–Sc": 3.23, "Sm–Sm": 3.86, "Sc–Sc": 3.98}, "lowest_mixture_of_other_formulas": [{"formula": "Sm3ScO6", "space_group": "R-3", "share_of_atoms": 0.667, "formation_energy_eV_per_atom": -3.772, "structure_is_by_analogy": true}, {"formula": "Sc2O3", "space_group": "Ia-3", "share_of_atoms": 0.333, "formation_energy_eV_per_atom": -3.857, "structure_is_from": "the Materials Project"}], "energy_above_that_mixture_meV_per_atom": -24}, "measured": ["Measured at an unlisted temperature: a = 5.762 Å, b = 7.967 Å and c = 5.534 Å (Liferovich and Mitchell, Journal of Solid State Chemistry 177, 2188, 2004; COD 1532830). The relaxed volume is 0.2% smaller. In the measured cell, the relaxed fractional coordinates put every atom within 0.04 Å of its measured place.", "The measured optical gap is 5.55 eV, from extrapolating the direct absorption edge, at an unstated temperature, by spectroscopic ellipsometry, on a film, taken here to be of the form with space group Pnma (Christen et al., Applied Physics Letters, 2006). The calculation holds the 4f electrons of Sm in the core, and so leaves out their levels, which may set a measured gap.", "The measured melting point is 2440 K, by differential thermal analysis (Uecker et al., arXiv:1304.1631, 2013).", "The measured highest Raman-active phonon that isn't an LO mode is 665 cm⁻¹, at room temperature, by Raman scattering, on a single crystal (Chaix-Pluchery and Kreisel, arXiv:1005.4291, 2010).", "The measured static permittivity is 24, a mean over directions, at room temperature, by capacitance measurements, on single crystals (Coh et al., arXiv:1005.2767, 2010).", "The measured static permittivity is 19.9, along a, at room temperature, by capacitance measurement, on a single crystal (Coh et al., arXiv:1005.2767, 2010). In this crystal's measurements the axes have been renamed where needed, so that they should be the calculated cell's. The papers may name them otherwise.", "The measured static permittivity is 29, along b, at room temperature, by capacitance measurement, on a single crystal (Coh et al., arXiv:1005.2767, 2010). In this crystal's measurements the axes have been renamed where needed, so that they should be the calculated cell's. The papers may name them otherwise.", "The measured static permittivity is 23.1, along c, at room temperature, by capacitance measurement, on a single crystal (Coh et al., arXiv:1005.2767, 2010). In this crystal's measurements the axes have been renamed where needed, so that they should be the calculated cell's. The papers may name them otherwise.", "The measured elastic constants include C₁₁ = 302.1 GPa, C₁₂ = 122 GPa, C₁₃ = 128.7 GPa, C₃₃ = 287 GPa, C₄₄ = 80.2 GPa and C₆₆ = 117.2 GPa, by resonant ultrasound spectroscopy, on a single crystal (Pestka et al., AIP Advances, 2011). In this crystal's measurements the axes have been renamed where needed, so that they should be the calculated cell's. The papers may name them otherwise.", "Measured: volume 12.70 Å³/atom (diffraction)."], "notes_on_the_results": {"notes": ["Through its 8 O, Sm shares faces with 2 Sc, edges with 4 Sm and 4 Sc, and corners with 6 Sm and 2 Sc. Through its 6 O, Sc shares faces with 2 Sm, edges with 4 Sm, and corners with 2 Sm and 6 Sc (Sc–O–Sc 141 to 144°).", "Learned potentials relaxed some other structures of this formula and put them higher, and DFT didn't calculate them, so one may still be lower. The nearest are in space groups P6_3cm and P6_3/mmc, and are estimated to lie about 50 and 65 meV per atom higher.", "The relaxed crystal is itself among the listed phases, one from the Materials Project, and the Materials Project or the COD lists a sample in its space group.", "No moments survive from a start with parallel spins.", "The band gap is direct, at Γ."]}, "run_times": {"relaxation_and_ground_state": ["Our DFT code, r²SCAN single point, 2 runs (20 atoms): 11 s (36 k-points, spin-polarised) and 26 s (150 k-points) on 4 vCPUs (Intel Xeon).", "Our DFT code, r²SCAN relaxation (20 atoms, 36 k-points, 5 steps): 10 s on 4 vCPUs (AMD EPYC 9R45).", "Our DFT code, r²SCAN single point with band energies (20 atoms, 36 k-points, bands at 74 k-points): 23 s on 4 vCPUs (Intel Xeon 6975P-C).", "Our DFT code, r²SCAN single point with band energies (20 atoms, 36 k-points, bands at 6 k-points): 9 s on 16 vCPUs (Intel Xeon).", "Together these used 7.1 vCPU-minutes."]}}